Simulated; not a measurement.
{"formula": "CaAu2SnSe4", "space_group": "I222", "property": "spin–orbit splittings at the band edges", "method": {"name": "r²SCAN with spin–orbit coupling", "program": "dft", "known_error": "In our tests on 11 semiconductors with no atom heavier than tellurium, r²SCAN's split-off energies were typically 5% under the measured ones (in Carrier and Wei, arXiv:cond-mat/0403409), while its gaps are usually too narrow, and its spin splittings have had only one test against measurement (Sakano et al., arXiv:1205.3005)."}, "notes": ["The bands, and so the gap, were made self-consistent with spin–orbit coupling, with no atom moved.", "Coordinates of k are in the reciprocal axes of the conventional cell.", "The remaining notes are on the crystal's structure and ground state.", "The gap in r²SCAN+rVV10 is typically 20 to 30% too narrow, by our tests."], "structure": {"cell": {"a": 6.697, "b": 7.294, "c": 8.876}, "sites": [["Ca", "2a", 0, 0, 0], ["Au", "4h", 0.5, 0.2853, 0], ["Sn", "2d", 0, 0.5, 0], ["Se", "8k", 0.2111, 0.288, 0.8337]], "relaxed_in": "r²SCAN+rVV10", "starting_structure": "a calculated one from the Alexandria database"}, "values": {"r²SCAN_gap_without_the_coupling_eV": 1.38, "r²SCAN_gap_with_the_coupling_eV": 1.32, "valence_top_at": "near k = (0.08, 0, 1)", "conduction_bottom_at": "near k = (0.01, 0.01, 0.01)", "valence_spin_splitting_meV": 21, "valence_spin_splitting_coefficient_α_eV_Å": 0.14, "conduction_spin_splitting_meV": 2, "conduction_spin_splitting_coefficient_α_eV_Å": 0.17}, "ground_state": {"method": "r²SCAN+rVV10", "program": "dft", "energy_above_hull_meV_per_atom": 93, "magnetic_order": "none"}, "notes_on_the_results": {"notes": ["Without the coupling, neither edge is a threefold level that lies clear of the other bands, so no split-off energy is given.", "Spins at the valence edge: the band's two branches lie 21 meV apart. The edge lies 0.078 Å⁻¹ from the zone-boundary point k = (0, 0, 1), where time reversal makes them meet, and 5.4 meV higher than the band there. Near that point they part by 2αk, with a linear coefficient α of 0.14 eV Å along [1 0 0], 0.09 along [0 1 0], and next to nothing at right angles to both. The spins point towards the point or away from it, in a radial pattern. Their component along any one axis makes up at most 73% of their squared length, with each direction of k weighted by its splitting squared. Rashba's pattern makes up 0% of the spins' squared length, with the same weights.", "Spins at the conduction edge: the band's two branches lie 2.2 meV apart. The edge lies 0.013 Å⁻¹ from Γ, where time reversal makes them meet, and under 1 meV lower than the band there. Near Γ they part by 2αk, with a linear coefficient α of 0.17 eV Å along [1 0 0] and next to nothing across it. The edge's offset is partly in a direction with less splitting, and parts the levels only as 0.007 Å⁻¹ would at the largest α. The spins keep mostly to one axis, along [1 0 0]. Their component along it makes up 94% of their squared length, with each direction of k weighted by its splitting squared. Rashba's pattern makes up 0% of the spins' squared length, with the same weights."]}, "run_times": {"this_property": ["r²SCAN single point, 2 runs (8 atoms): 9 s (48 k-points) and 18 s (192 k-points) on 4 vCPUs (AMD EPYC).", "r²SCAN single point with band energies, 2 runs (8 atoms, 48 k-points): 10 s (bands at 8 k-points) and 22 s (bands at 70 k-points) on 4 vCPUs (AMD EPYC).", "r²SCAN+SOC single point with band energies (8 atoms, 48 k-points, with a search for the band edges over many further k-points): 35 s on 16 vCPUs (AMD EPYC).", "Together these used 13 vCPU-minutes."]}}